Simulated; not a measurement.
{"material": "Cr(110) on Zr-ended CaZrO₃(010) (orthorhombic perovskite structure)", "family": "metal films on oxides and halides", "design": {"metal": "Cr(110)", "substrate": "CaZrO3(010):Zr"}, "interface": "Cr(110) on Zr-ended CaZrO₃(010) (orthorhombic perovskite structure)", "metal_structure": "bcc", "model": "A clean film on a clean face, at 0 K. It is strained to a common cell with at least six of its atoms to a layer, and never to a smaller one or a multiple of that, even where the two lattices match, so it usually meets the face at many different sites. The work of adhesion is the work to part them, or twice the metal's surface energy if that is less. The contact angle follows from it by the Young–Dupré equation.", "method": "r²SCAN+rVV10 with PAW at 450 eV, in our DFT code. The learned potential PET-MAD searched for the face's reconstruction and the film's placing, and DFT relaxed the lowest that it found, with the ceramic's lower half held and the film's outer layers rigid. There is no dipole correction. Each material's crystal and surface energy, and an insulator's band edges, were calculated once beforehand, and aren't among this design's timed runs.", "check_against_measurements": {"summary": "The work of adhesion was compared with published wetting, mostly read at second hand (Harding 1970, Ogino 1973, Li 1992, Gladkikh 2015, and others). Nearly all is of liquid drops, whose works were divided by 0.78, the median ratio of the liquids' measured tensions to the calculated surface energies. On 46 pairs, changes were 0.73 J/m² off, against 0.84 for predicting none, but changes of substrate alone were no better than predicting none, and Fe, Co and Ni on silica came out about 1 J/m² too low. So the least change is supported only for a change of metal. A single contact angle, fitted to all pairs, does better, at 0.60. Pairs that reacted in the laboratory were left out, though some are allowed here, such as Ti on MgO. The angle was not scored, and the height and the barrier are unchecked. Three pairs that were found later, on Y₂O₃ and BaTiO₃, were missed by 0.4 to 0.6 J/m², and leave those figures nearly as they are. Only 16 of the listed crystals were compared, so the rest are unchecked, as are films of Sb, Bi and compounds.", "properties": {"work of adhesion": {"bar": "missed, with an error in a change of 0.73 J/m² where at most 0.45 was allowed, and 73% of signs right where 80% were needed", "least_change_taken_as_resolved": "0.8 J/m²"}}, "failed": {"a work of adhesion's change between two substrates": "an error in a change of 0.68 J/m², against a bar of 0.45 and 0.60 for predicting no change"}}, "warnings": ["This face's ending names its highest atoms, or an ionic crystal's highest cation, which needn't make up its whole outer plane.", "This method makes chromium far too magnetic, with 2.4 to 2.8 μB inside test films and a lattice constant of 2.945 Å in our DFT code, and 2.7 μB and 2.950 Å for the crystal in VASP, against a measured 0.62 μB and 2.884 Å (as quoted by Harris-Lee et al. 2021, arXiv:2103.02532). Held nonmagnetic, in cells of other strains, its surface energy was a quarter higher, and its work to part about 0.1 J/m² higher on three oxides and 1.0 higher on one nitride. So its values needn't be real chromium's.", "The pair was screened for reactions by a potential with no spin, which can miss this metal's."], "work_of_adhesion_J_per_m2": 1.96, "work_to_part_J_per_m2": 1.96, "work_to_part_before_sides_relax_J_per_m2": 3.42, "work_to_part_by_PET_MAD_J_per_m2": 1.82, "given_back_as_sides_relax_J_per_m2": {"film": 0.17, "ceramic": 1.29}, "contact_angle_degrees": 112, "metal_surface_energy_J_per_m2": 3.13, "ceramic_surface_energy_mean_of_both_faces_J_per_m2": 1.48, "first_layer_above_highest_ceramic_atom_angstrom": 1.46, "first_layer_to_nearest_ceramic_atom": {"Cr–Ca": {"least_angstrom": 4.54, "mean_angstrom": 4.85, "film_atoms": 16, "film_atoms_near_the_least": 8, "near_means_within_angstrom": 0.35}, "Cr–O": {"least_angstrom": 2.01, "mean_angstrom": 2.54, "film_atoms": 16, "film_atoms_near_the_least": 10, "near_means_within_angstrom": 0.35}, "Cr–Zr": {"least_angstrom": 2.78, "mean_angstrom": 3.03, "film_atoms": 16, "film_atoms_near_the_least": 10, "near_means_within_angstrom": 0.35}}, "in_the_top_angstrom_of_a_cell_of_the_bare_face": "4 O and 2 Zr", "area_angstrom2": 96.1, "film_principal_strains": [0.0021, -0.0229], "angle_as_laid_between_film_shortest_in_plane_bond_and_face_shortest_repeat_degrees": 34.6, "k_mesh": [5, 2, 1], "electron_barrier_with_HSE06_edges_eV": 1.59, "ceramic_HSE06_gap_on_its_mesh_eV": 5.66, "barrier_range_over_the_middle_atoms_eV": 0.34, "barrier_definition": "The bulk's HSE06 conduction edge, lined up on the electrostatic potential at the slab's middle atoms, less the slab's r²SCAN+rVV10 Fermi level. The range is the span of those atoms' line-ups. That span is between single sites of a thin, relaxed slab, and isn't the mean's error. In 173 test designs the innermost atoms alone moved the mean by at most about 0.25 eV.", "bulk_HSE06_and_r2SCAN_edges_seconds_on_16_CPUs": 69, "crystals": ["CaZrO₃ is indexed in Pnma, with a = 5.755 Å, b = 7.991 Å, c = 5.565 Å, as DFT relaxed it. It started from the Crystallography Open Database's entry 1532747, which PET-MAD relaxed first."], "structure_relaxed_by_PET_MAD": {"cell_angstrom": [[0.0, 5.755, 0.0], [-16.694, 0.0, 0.0], [0.0, 0.0, 33.453]], "elements": ["Ca", "Ca", "Ca", "Ca", "Ca", "Ca", "O", "O", "O", "O", "O", "O", "O", "O", "O", "O", "O", "O", "Zr", "Zr", "Zr", "Zr", "Zr", "Zr", "O", "O", "O", "O", "O", "O", "Ca", "Ca", "Ca", "Ca", "Ca", "Ca", "O", "O", "O", "O", "O", "O", "O", "O", "O", "O", "O", "O", "Zr", "Zr", "Zr", "Zr", "Zr", "Zr", "O", "O", "O", "O", "O", "O", "Ca", "Ca", "Ca", "Ca", "Ca", "Ca", "O", "O", "O", "O", "O", "O", "O", "O", "O", "O", "O", "O", "Zr", "Zr", "Zr", "Zr", "Zr", "Zr", "O", "O", "O", "O", "O", "O", "Ca", "Ca", "Ca", "Ca", "Ca", "Ca", "O", "O", "O", "O", "O", "O", "O", "O", "O", "O", "O", "O", "Zr", "Zr", "Zr", "Zr", "Zr", "Zr", "O", "O", "O", "O", "O", "O", "Cr", "Cr", "Cr", "Cr", "Cr", "Cr", "Cr", "Cr", "Cr", "Cr", "Cr", "Cr", "Cr", "Cr", "Cr", "Cr", "Cr", "Cr", "Cr", "Cr", "Cr", "Cr", "Cr", "Cr", "Cr", "Cr", "Cr", "Cr", "Cr", "Cr", "Cr", "Cr", "Cr", "Cr", "Cr", "Cr", "Cr", "Cr", "Cr", "Cr", "Cr", "Cr", "Cr", "Cr", "Cr", "Cr", "Cr", "Cr", "Cr", "Cr", "Cr", "Cr", "Cr", "Cr", "Cr", "Cr", "Cr", "Cr", "Cr", "Cr", "Cr", "Cr", "Cr", "Cr"], "positions_angstrom": [[-8.213, 0.357, 5.663], [-2.648, 0.357, 5.663], [-13.778, 0.357, 5.663], [-11.264, 3.235, 5.663], [-5.7, 3.235, 5.663], [-0.135, 3.235, 5.663], [-7.806, 2.582, 5.5], [-2.242, 2.582, 5.5], [-13.371, 2.582, 5.5], [-6.106, 5.46, 5.5], [-0.542, 5.46, 5.5], [-11.671, 5.46, 5.5], [-9.388, 4.65, 7.01], [-3.823, 4.65, 7.01], [-14.953, 4.65, 7.01], [-10.09, 1.773, 7.01], [-4.525, 1.773, 7.01], [-15.654, 1.773, 7.01], [-8.366, 2.894, 7.43], [-2.801, 2.894, 7.43], [-13.931, 2.894, 7.43], [-11.111, 0.017, 7.43], [-5.546, 0.017, 7.43], [-16.676, 0.017, 7.43], [-7.308, 1.076, 7.862], [-1.744, 1.076, 7.862], [-12.873, 1.076, 7.862], [-6.604, 3.954, 7.862], [-1.04, 3.954, 7.862], [-12.169, 3.954, 7.862], [-8.279, 5.451, 9.476], [-2.714, 5.451, 9.476], [-13.844, 5.451, 9.476], [-5.633, 2.574, 9.476], [-0.068, 2.574, 9.476], [-11.198, 2.574, 9.476], [-8.947, 3.121, 9.471], [-3.382, 3.121, 9.471], [-14.512, 3.121, 9.471], [-10.53, 0.243, 9.471], [-4.966, 0.243, 9.471], [-16.095, 0.243, 9.471], [-6.661, 4.028, 11.0], [-1.097, 4.028, 11.0], [-12.226, 4.028, 11.0], [-7.251, 1.15, 11.0], [-1.686, 1.15, 11.0], [-12.815, 1.15, 11.0], [-11.126, 5.753, 11.458], [-5.561, 5.753, 11.458], [-16.691, 5.753, 11.458], [-8.351, 2.876, 11.458], [-2.786, 2.876, 11.458], [-13.915, 2.876, 11.458], [-10.034, 1.729, 11.929], [-4.469, 1.729, 11.929], [-15.599, 1.729, 11.929], [-9.443, 4.607, 11.929], [-3.878, 4.607, 11.929], [-15.007, 4.607, 11.929], [-8.389, 0.286, 13.46], [-2.839, 0.291, 13.448], [-13.985, 0.288, 13.449], [-11.057, 3.166, 13.449], [-5.51, 3.168, 13.448], [-16.654, 3.165, 13.459], [-7.788, 2.647, 13.49], [-2.185, 2.616, 13.469], [-13.326, 2.638, 13.506], [-6.163, 5.493, 13.469], [-0.56, 5.525, 13.492], [-11.717, 5.515, 13.507], [-9.425, 4.638, 15.072], [-3.864, 4.615, 15.018], [-14.948, 4.655, 15.094], [-10.093, 1.776, 15.091], [-4.483, 1.737, 15.017], [-15.617, 1.761, 15.07], [-8.337, 2.864, 15.489], [-2.794, 2.878, 15.466], [-13.933, 2.877, 15.481], [-11.111, -0.001, 15.482], [-5.556, -0.0, 15.466], [-0.012, -0.012, 15.489], [-7.293, 1.119, 15.831], [-1.681, 1.133, 15.926], [-12.784, 1.196, 15.96], [-6.667, 4.009, 15.925], [-1.055, 3.998, 15.832], [-12.259, 4.073, 15.962], [-8.237, 5.449, 17.384], [-2.783, 5.481, 17.491], [-13.808, 5.446, 17.373], [-5.57, 2.602, 17.49], [-0.117, 2.574, 17.387], [-11.236, 2.567, 17.375], [-9.029, 3.118, 17.538], [-3.354, 3.121, 17.461], [-14.575, 3.112, 17.59], [-10.474, 0.233, 17.59], [-4.998, 0.242, 17.459], [-16.016, 0.244, 17.54], [-6.796, 4.143, 18.833], [-1.187, 4.148, 18.748], [-12.396, 4.148, 18.879], [-7.168, 1.266, 18.747], [-1.556, 1.268, 18.834], [-12.652, 1.27, 18.878], [-11.212, 5.621, 19.521], [-5.648, 5.75, 19.505], [-16.83, 5.709, 19.448], [-8.214, 2.829, 19.451], [-2.708, 2.874, 19.509], [-13.833, 2.744, 19.52], [-9.716, 1.598, 20.555], [-4.384, 1.711, 19.834], [-15.526, 1.531, 20.252], [-9.522, 4.403, 20.242], [-3.967, 4.592, 19.837], [-15.339, 4.478, 20.554], [-10.512, 6.334, 22.085], [-6.316, 6.152, 22.153], [-1.946, 6.163, 22.014], [-14.574, 6.231, 21.757], [-10.473, 9.111, 21.755], [-6.413, 9.044, 22.013], [-2.043, 9.022, 22.155], [-14.547, 9.209, 22.082], [-12.61, 7.576, 22.099], [-8.331, 7.506, 22.069], [-4.303, 7.485, 21.802], [-0.07, 7.548, 21.922], [-12.449, 4.7, 22.098], [-8.293, 4.673, 21.916], [-4.061, 4.604, 21.8], [-0.032, 4.622, 22.066], [-12.561, 6.161, 23.944], [-8.383, 6.134, 23.919], [-4.168, 6.12, 23.88], [0.027, 6.146, 23.89], [-12.5, 9.039, 23.944], [-8.394, 9.024, 23.892], [-4.198, 8.997, 23.881], [0.019, 9.011, 23.918], [-10.445, 7.587, 23.917], [-6.251, 7.583, 23.924], [-2.125, 7.552, 23.924], [-14.648, 7.584, 23.91], [-10.412, 4.709, 23.907], [-6.242, 4.677, 23.924], [-2.114, 4.704, 23.924], [-14.613, 4.708, 23.917], [-10.445, 6.142, 25.87], [-6.271, 6.142, 25.87], [-2.097, 6.142, 25.87], [-14.618, 6.142, 25.87], [-10.445, 9.02, 25.87], [-6.271, 9.02, 25.87], [-2.097, 9.02, 25.87], [-14.618, 9.02, 25.87], [-12.531, 7.581, 25.871], [-8.358, 7.581, 25.871], [-4.184, 7.581, 25.871], [-0.011, 7.581, 25.871], [-12.531, 4.703, 25.871], [-8.358, 4.703, 25.871], [-4.184, 4.703, 25.871], [-0.011, 4.703, 25.871], [-12.531, 6.142, 27.953], [-8.358, 6.142, 27.953], [-4.184, 6.142, 27.953], [-0.011, 6.142, 27.953], [-12.531, 9.02, 27.953], [-8.358, 9.02, 27.953], [-4.184, 9.02, 27.953], [-0.011, 9.02, 27.953], [-10.445, 7.581, 27.953], [-6.271, 7.581, 27.953], [-2.097, 7.581, 27.953], [-14.618, 7.581, 27.953], [-10.445, 4.703, 27.953], [-6.271, 4.703, 27.953], [-2.097, 4.703, 27.953], [-14.618, 4.703, 27.953]]}, "structure_relaxed_by_DFT": {"cell_angstrom": [[0.0, 5.755, 0.0], [-16.694, 0.0, 0.0], [0.0, 0.0, 33.453]], "elements": ["Ca", "Ca", "Ca", "Ca", "Ca", "Ca", "O", "O", "O", "O", "O", "O", "O", "O", "O", "O", "O", "O", "Zr", "Zr", "Zr", "Zr", "Zr", "Zr", "O", "O", "O", "O", "O", "O", "Ca", "Ca", "Ca", "Ca", "Ca", "Ca", "O", "O", "O", "O", "O", "O", "O", "O", "O", "O", "O", "O", "Zr", "Zr", "Zr", "Zr", "Zr", "Zr", "O", "O", "O", "O", "O", "O", "Ca", "Ca", "Ca", "Ca", "Ca", "Ca", "O", "O", "O", "O", "O", "O", "O", "O", "O", "O", "O", "O", "Zr", "Zr", "Zr", "Zr", "Zr", "Zr", "O", "O", "O", "O", "O", "O", "Ca", "Ca", "Ca", "Ca", "Ca", "Ca", "O", "O", "O", "O", "O", "O", "O", "O", "O", "O", "O", "O", "Zr", "Zr", "Zr", "Zr", "Zr", "Zr", "O", "O", "O", "O", "O", "O", "Cr", "Cr", "Cr", "Cr", "Cr", "Cr", "Cr", "Cr", "Cr", "Cr", "Cr", "Cr", "Cr", "Cr", "Cr", "Cr", "Cr", "Cr", "Cr", "Cr", "Cr", "Cr", "Cr", "Cr", "Cr", "Cr", "Cr", "Cr", "Cr", "Cr", "Cr", "Cr", "Cr", "Cr", "Cr", "Cr", "Cr", "Cr", "Cr", "Cr", "Cr", "Cr", "Cr", "Cr", "Cr", "Cr", "Cr", "Cr", "Cr", "Cr", "Cr", "Cr", "Cr", "Cr", "Cr", "Cr", "Cr", "Cr", "Cr", "Cr", "Cr", "Cr", "Cr", "Cr"], "positions_angstrom": [[-8.213, 0.357, 5.663], [-2.648, 0.357, 5.663], [-13.778, 0.357, 5.663], [-11.264, 3.235, 5.663], [-5.7, 3.235, 5.663], [-0.135, 3.235, 5.663], [-7.806, 2.582, 5.5], [-2.242, 2.582, 5.5], [-13.371, 2.582, 5.5], [-6.106, 5.46, 5.5], [-0.542, 5.46, 5.5], [-11.671, 5.46, 5.5], [-9.388, 4.65, 7.01], [-3.823, 4.65, 7.01], [-14.953, 4.65, 7.01], [-10.09, 1.773, 7.01], [-4.525, 1.773, 7.01], [-15.654, 1.773, 7.01], [-8.366, 2.894, 7.43], [-2.801, 2.894, 7.43], [-13.931, 2.894, 7.43], [-11.111, 0.017, 7.43], [-5.546, 0.017, 7.43], [-16.676, 0.017, 7.43], [-7.308, 1.076, 7.862], [-1.744, 1.076, 7.862], [-12.873, 1.076, 7.862], [-6.604, 3.954, 7.862], [-1.04, 3.954, 7.862], [-12.169, 3.954, 7.862], [-8.279, 5.451, 9.476], [-2.714, 5.451, 9.476], [-13.844, 5.451, 9.476], [-5.633, 2.574, 9.476], [-0.068, 2.574, 9.476], [-11.198, 2.574, 9.476], [-8.947, 3.121, 9.471], [-3.382, 3.121, 9.471], [-14.512, 3.121, 9.471], [-10.53, 0.243, 9.471], [-4.966, 0.243, 9.471], [-16.095, 0.243, 9.471], [-6.661, 4.028, 11.0], [-1.097, 4.028, 11.0], [-12.226, 4.028, 11.0], [-7.251, 1.15, 11.0], [-1.686, 1.15, 11.0], [-12.815, 1.15, 11.0], [-11.126, 5.753, 11.458], [-5.561, 5.753, 11.458], [-16.691, 5.753, 11.458], [-8.351, 2.876, 11.458], [-2.786, 2.876, 11.458], [-13.915, 2.876, 11.458], [-10.034, 1.729, 11.929], [-4.469, 1.729, 11.929], [-15.599, 1.729, 11.929], [-9.443, 4.607, 11.929], [-3.878, 4.607, 11.929], [-15.007, 4.607, 11.929], [-8.392, 0.295, 13.46], [-2.843, 0.299, 13.45], [-13.986, 0.3, 13.451], [-11.056, 3.177, 13.45], [-5.506, 3.176, 13.45], [-16.65, 3.173, 13.46], [-7.783, 2.654, 13.473], [-2.178, 2.617, 13.449], [-13.324, 2.646, 13.488], [-6.17, 5.494, 13.449], [-0.565, 5.532, 13.473], [-11.718, 5.523, 13.488], [-9.43, 4.632, 15.042], [-3.873, 4.607, 14.985], [-14.954, 4.654, 15.056], [-10.089, 1.776, 15.055], [-4.475, 1.729, 14.985], [-15.612, 1.754, 15.042], [-8.334, 2.86, 15.467], [-2.794, 2.879, 15.447], [-13.939, 2.884, 15.458], [-11.104, 0.006, 15.458], [-5.556, 0.001, 15.447], [-0.014, -0.017, 15.468], [-7.306, 1.106, 15.793], [-1.681, 1.124, 15.905], [-12.783, 1.2, 15.931], [-6.668, 4.001, 15.904], [-1.043, 3.984, 15.793], [-12.261, 4.078, 15.932], [-8.222, 5.436, 17.363], [-2.799, 5.489, 17.49], [-13.79, 5.451, 17.348], [-5.551, 2.611, 17.49], [-0.128, 2.559, 17.364], [-11.253, 2.574, 17.348], [-9.051, 3.123, 17.501], [-3.346, 3.116, 17.418], [-14.588, 3.133, 17.553], [-10.456, 0.255, 17.553], [-5.004, 0.237, 17.419], [-15.993, 0.246, 17.501], [-6.799, 4.132, 18.818], [-1.181, 4.142, 18.689], [-12.395, 4.167, 18.839], [-7.171, 1.264, 18.689], [-1.552, 1.256, 18.818], [-12.65, 1.289, 18.837], [-11.19, 5.619, 19.464], [-5.645, 5.771, 19.468], [-16.819, 5.691, 19.38], [-8.226, 2.812, 19.38], [-2.707, 2.894, 19.469], [-13.854, 2.741, 19.464], [-9.648, 1.54, 20.514], [-4.414, 1.75, 19.757], [-15.499, 1.521, 20.172], [-9.549, 4.395, 20.171], [-3.937, 4.628, 19.758], [-15.401, 4.421, 20.516], [-10.484, 6.285, 22.085], [-6.281, 6.086, 22.156], [-2.064, 6.097, 22.01], [-14.584, 6.228, 21.751], [-10.467, 9.104, 21.751], [-6.292, 8.975, 22.011], [-2.076, 8.963, 22.156], [-14.567, 9.162, 22.084], [-12.556, 7.62, 22.091], [-8.287, 7.498, 22.036], [-4.224, 7.494, 21.761], [-0.052, 7.562, 21.886], [-12.495, 4.743, 22.09], [-8.305, 4.683, 21.886], [-4.134, 4.616, 21.762], [-0.07, 4.621, 22.037], [-12.536, 6.128, 24.113], [-8.366, 6.116, 24.108], [-4.171, 6.104, 24.071], [0.009, 6.121, 24.06], [-12.516, 9.006, 24.113], [-8.366, 8.998, 24.06], [-4.186, 8.982, 24.071], [0.009, 8.993, 24.108], [-10.437, 7.582, 24.107], [-6.252, 7.557, 24.106], [-2.102, 7.538, 24.094], [-14.63, 7.565, 24.076], [-10.422, 4.687, 24.076], [-6.256, 4.661, 24.094], [-2.105, 4.68, 24.106], [-14.615, 4.704, 24.107], [-10.439, 6.121, 26.186], [-6.266, 6.121, 26.186], [-2.092, 6.121, 26.186], [-14.613, 6.121, 26.186], [-10.439, 8.999, 26.186], [-6.266, 8.999, 26.186], [-2.092, 8.999, 26.186], [-14.613, 8.999, 26.186], [-12.526, 7.56, 26.186], [-8.352, 7.56, 26.186], [-4.179, 7.56, 26.186], [-0.005, 7.56, 26.186], [-12.526, 4.682, 26.186], [-8.352, 4.682, 26.186], [-4.179, 4.682, 26.186], [-0.005, 4.682, 26.186], [-12.526, 6.121, 28.269], [-8.352, 6.121, 28.269], [-4.179, 6.121, 28.269], [-0.005, 6.121, 28.269], [-12.526, 8.999, 28.269], [-8.352, 8.999, 28.269], [-4.179, 8.999, 28.269], [-0.005, 8.999, 28.269], [-10.439, 7.56, 28.269], [-6.266, 7.56, 28.269], [-2.092, 7.56, 28.269], [-14.613, 7.56, 28.269], [-10.439, 4.682, 28.269], [-6.266, 4.682, 28.269], [-2.092, 4.682, 28.269], [-14.613, 4.682, 28.269]]}, "notes_on_the_results": {"warnings": ["The ceramic's top, from which the height is taken, is at its highest O, and 0.67 Å above the bare face's. Of the atoms in its outer 1 Å, 4 of 12 O have risen by 0.36 to 0.67 Å, 2 of 6 Zr have risen by 0.10 Å and 6 of 12 O have sunk by 0.18 to 0.32 Å. The rest have kept their heights within 0.1 Å."]}, "run_times": ["search of a film's placings with PET-MAD (184 atoms): 198 s on 16 vCPUs (AMD EPYC).", "r²SCAN+rVV10 relaxation of a slab in our DFT code (184 atoms): 2,281 s on 60 vCPUs (Intel Xeon).", "r²SCAN+rVV10 relaxation of a slab in our DFT code, 5 runs (64 to 120 atoms): 55 to 2,468 s each on 16 vCPUs (AMD EPYC, Intel Xeon).", "r²SCAN+rVV10 levels of a slab in our DFT code (184 atoms): 356 s on 60 vCPUs (Intel Xeon)."]}